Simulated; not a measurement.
{"formula": "PrAgAl2", "space_group": "R-3m", "property": "plasma frequency and Fermi velocity", "method": {"name": "r²SCAN", "program": "Our DFT code and BoltzTraP2 26.3.1", "known_error": "In our tests on 28 metals, its plasma frequencies missed the measured ones by 13% in the median and were mostly too high, most of all in the magnets Fe and FeSn, at 1.7 and 2.6 times the measured."}, "notes": ["BoltzTraP2 interpolated the bands from 98 irreducible k-points. The sums over the Fermi surface are at 300 K, without spin–orbit coupling. The plasma frequency is Drude's, unscreened. All electrons are taken to have one mean free path λ, which isn't calculated. Correlations that make electrons heavier are left out.", "The remaining notes are on the crystal's structure and ground state.", "Pr is calculated as trivalent, with its 4f electrons held in the core, so their moment and levels are left out. Its PAW file is pslibrary's, regenerated with an added f projector that was set by agreement with VASP."], "structure": {"cell": {"a": 5.669, "c": 26.866}, "sites": [["Pr", "3a", 0, 0, 0], ["Pr", "6c", 0, 0, 0.1415], ["Ag", "3b", 0, 0, 0.5], ["Ag", "6c", 0, 0, 0.3353], ["Al", "18h", 0.1641, 0.8359, 0.2512]], "relaxed_in": "r²SCAN", "starting_structure": "a calculated one from the Materials Project"}, "values": {"plasma_frequency_eV": 3.23, "rms_fermi_velocity_1e5_m_per_s": 3.82, "resistivity_times_mean_free_path_1e-16_ohm_m2": 19.4, "lowest_plasma_frequency_eV": 2.42, "highest_plasma_frequency_eV": 3.57, "resistivity_times_mean_free_path_along_best_axis_1e-16_ohm_m2": 16.3, "resistivity_times_mean_free_path_along_worst_axis_1e-16_ohm_m2": 31.2}, "ground_state": {"method": "r²SCAN", "program": "our DFT code", "energy_above_hull_meV_per_atom": 16, "magnetic_order_without_4f_moments": "none"}, "notes_on_the_results": {"notes": ["The plasma frequency is 3.57 eV in the ab plane and 2.42 along c, with a root mean square of 3.23. On their own k-mesh, these sums have 0.57 states per eV and atom at the Fermi level.", "The resistivity times λ is 16.3 × 10⁻¹⁶ Ω m² in the ab plane and 31.2 along c, with a harmonic mean of 19.4."]}, "run_times": {"this_property": ["Our DFT code, r²SCAN single point with band energies (12 atoms, 196 k-points, bands at 40 k-points): 18 s on 4 vCPUs (AMD EPYC).", "Our DFT code, r²SCAN single point with band energies, 2 runs (12 atoms, 196 k-points): 10 s (bands at 98 k-points) and 18 s (bands at 320 k-points) on 16 vCPUs (AMD EPYC).", "BoltzTraP2, band interpolation and Boltzmann transport, 2 runs (12 atoms, 6 bands): 5 s (40 irreducible k-points) and 5 s (98 irreducible k-points) on 4 vCPUs (AMD EPYC).", "Together these used 9.3 vCPU-minutes."]}}